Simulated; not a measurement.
{"property": "capture of carriers at a defect's level", "host": "bixbyite In₂O₃", "formula": "In2O3", "space_group": "Ia-3", "defect": "Hf on a site of In next to N on a site of O", "symbol": "Hf_In–N_O", "level": "(+1/0)", "lies_on": "site 2 of In's 2 kinds (6 O at a mean 2.19 Å in the crystal)", "series": ["Capture at the levels of Hf_In–N_O in bixbyite In₂O₃", "Capture at the (+1/0) level of Hf_In in bixbyite In₂O₃, alone and with a neighbouring defect", "Capture at the (+1/0) level of N_O in bixbyite In₂O₃, alone and with a neighbouring defect"], "method": "Every value is calculated by DFT, and not measured, in our plane-wave PAW DFT code. Each is under its method's name: the screened hybrid HSE06; DD-r²SCAN, which is r²SCAN with a share of 1/ε∞ = 0.232 of unscreened exact exchange; the middle-range hybrid HISS; or plain r²SCAN, whose gap is too narrow. The cell has 160 sites, on r²SCAN's lattice, with one mean-value k-point and smooth cutoffs centred on 510 eV (HSE06 and HISS) and 540 eV (DD-r²SCAN and r²SCAN). Each charge's start came from a search of many sites, shapes and spins in r²SCAN and HSE06, on an earlier build. HSE06 relaxed those starts. To find two states that a downhill path joins, one charge's structure is then given the other charge and relaxed. Each method relaxed both states at those spins, and followed each along the line through the minima, with closed shells kept unpolarised. Lower electronic states were searched for at both minima's structures, and not at the other points. The points take a looser SCF tolerance than the default, which moved a test's energy by under 0.2 meV. Where the carrier leaves its orbital on the defect, the difference of the two curves is extended as a straight line. Levels have Kumagai and Oba's correction (Phys. Rev. B 89, 195205), and count from that method's own band edges. The ions beyond the cell are added, as a second vibration that a point charge displaces, to the relaxation energies, Huang–Rhys factors, light, barriers and cross-sections. Cross-sections follow Alkauskas, Yan and Van de Walle (Phys. Rev. B 90, 075202), on each method's anharmonic curves. All take HSE06's electron–phonon coupling with the bands within 26 meV of the edge, uncorrected for the cell's charge, and a point charge's Sommerfeld factor at HSE06's harmonic mean mass. That analysis is by our own code. There is no spin–orbit coupling, dispersion term, vibrational entropy or narrowing of the gap by vibrations.", "lab_check": {"result": "This kind missed most of the marks that were set before it was compared with measurements. Only its levels passed. The figures are HSE06's, mostly for Si, Ge and GaN, and no gate oxide or silicon nitride was checked.", "levels": "Passed in HSE06 and DD-r²SCAN, and missed in the other two. 55 of 57 were found, and missed by 0.13 eV on average (10% of the gap), and by up to 0.67. DD-r²SCAN's missed by 0.13, HISS's by 0.18 and r²SCAN's by 0.28. Differences within a host missed by 0.14 eV, which is 90% of their mean size, though those over 0.2 eV had the right sign in 93% of pairs. The only three in oxides (Ga₂O₃ and ZnO) were all about 0.4 eV too shallow (34 to 71% of their depth). HSE06's gaps of GaN and AlN are 8% too narrow, and the other hybrids' 5 to 16% too wide. Oxides' gaps may be further off.", "relaxation_energies": "Missed. 20 were too large by 0.17 eV on average (53% of the measured mean), as an offset and not a factor, and the other hybrids' were larger still. In GaN about 0.07 eV of that comes from how the measured ones are defined. Changes within a host were good to 28%, and those over 0.1 eV had the right sign in 96% of pairs. Ten phonon energies were 37% too low, largely as they leave out the ions beyond the cell.", "light": "Missed. All 16 energies were too low, by 0.45 eV on average (17%; DD-r²SCAN's missed by 12% and HISS's by 11%) and by up to 1.3 in ZnO, though changes over 0.2 eV within a host all had the right sign. Ten widths in GaN were within 11% on average, but their order was unreliable.", "cross_sections": "Missed badly. 30 of 44 got a value. The 16 that release under three times their relaxation energy were off by a median factor of 10, and by up to 10⁵. The other 14 were off by a median factor of about 6,000, and by up to 10¹⁰ or more, nearly all too low, as were all 7 at attractive centres.", "barriers": "Missed. The cross-sections' own had a value for only 11, which missed by 0.02 eV on average, or as much as their size. Of the 16 classical barriers on the curves, 8 were under 0.1 eV, and the rest were 0.12 to 2.3 eV. So a high barrier or a small cross-section here doesn't show that the real capture is slow."}, "known_error": "A random sample, of 69 levels of 25 defects, was repeated in HSE06 in a cell about twice as large, at one k-point. In gaps over 2 eV the levels moved by 0.3% of the gap on average, the relaxation energies by 1.5% of their mean and the barriers by 5% of theirs. In narrower gaps those were 1.3%, 7% and 27%, the last mostly in a few cases. Cross-sections typically moved under twofold, but at worst by over 10⁵ (in Ge). By the later, fuller set of those repeats, about one in nine distances between the minima, and one in seven Huang–Rhys factors, moved by 10% or more. Searching 26 crossings in all coordinates changed their barriers by about 20% of their mean, and lowered 5 by over 0.1 eV. In a small cell, VASP's HSE06 repeated 172 sums of the two relaxation energies to 0.3% of their mean in the wider gaps, and to 0.5% in the narrower. In one more it ended in another electronic state, and was 55% higher. A barrier that rests on an extended curve is rough. Searching 61 defects again, with three times the random moves, found a lower state at 7 of their 183 stable charges (4%).", "definitions": "Q is the mass-weighted distance along the straight line from the higher charge's minimum (x = 0) to the lower's (x = 1). A charge's relaxation energy is its energy at the other's structure above its own minimum. Its phonon energy is from the cell's curvature along Q about that minimum, and its Huang–Rhys factor counts the phonons in its relaxation. A barrier on the curves is the least classical energy at which the two states meet, with the carrier at its band's edge. Tunnelling or a crossing off the line can make a real activation energy far lower, and a repulsive centre's field adds to it. Marcus's is (released − λ)²/4λ, for the mean relaxation energy λ, where the two are within twofold. A capture is inverted if it releases more than the final charge's relaxation energy. Light's energies are vertical ones, between the level and that band's edge. They're given where they lie in the gap and both charges keep the carrier on the defect, and don't show that it glows. A width is at half height, for a Gaussian. It takes one vibration along the line for all those in the cell, and so is narrower than they would give wherever soft and stiff ones both take part. A cross-section is for direct capture by many phonons alone, into one final structure, and is the coefficient over √(3kT/m), with the density-of-states mass. It leaves out capture through excited or hydrogen-like states, other vibrations, Auger capture and light, so a real one can be far larger. The carrier is taken to be in its band, though many oxides trap holes by themselves. A host's atom between the sites, with an empty site beside it, has sometimes just swung aside by about 1 Å, with its bonds whole. A small v is a vacancy.", "notes_with_values_in_HSE06_unless_they_name_another_method": ["In this host HSE06 traps a hole with no defect, about 0.12 eV from its band's edge. So a defect binds one only by as much as its level is deeper than that.", "Some of these results are doubtful; see the notes after them."], "band_gap_eV": {"HSE06": 2.6, "DD-r²SCAN": 3.52, "HISS": 3.55, "r²SCAN": 1.67}, "level_above_valence_band_eV": {"HSE06": 1.46, "DD-r²SCAN": 2.06, "HISS": 2.06, "r²SCAN": 0.82}, "distance_between_the_minima_u½Å": {"HSE06": 2.79, "DD-r²SCAN": 2.89, "HISS": 3.02, "r²SCAN": 2.55}, "longest_move_of_an_atom_Å": {"HSE06": 0.18, "DD-r²SCAN": 0.19, "HISS": 0.21, "r²SCAN": 0.14}, "part_of_each_relaxation_energy_from_ions_beyond_the_cell_eV": 0.22, "states": [{"charge": 1, "net_spin_μB": 1, "structure_in_HSE06": "One N lies on a 4-fold site of O, with 1 Hf at 2.16 Å, 3 In at 2.16 to 2.49 Å and 2 O at 2.73 to 2.77 Å. One Hf lies on a 6-fold site of In, with 5 O at 2.05 to 2.19 Å and 1 N at 2.16 Å. Those two atoms are 2.16 Å apart.", "relaxation_energy_eV": {"HSE06": 0.94, "DD-r²SCAN": 1.04, "HISS": 1.14, "r²SCAN": 0.75}, "phonon_energy_meV": {"HSE06": 28, "DD-r²SCAN": 28, "HISS": 29, "r²SCAN": 27}, "Huang_Rhys_factor": {"HSE06": 29.0, "DD-r²SCAN": 32.0, "HISS": 35.0, "r²SCAN": 23.0}}, {"charge": 0, "net_spin_μB": 0, "structure_in_HSE06": "One N lies on a 4-fold site of O, with 1 Hf at 2.08 Å and 3 In at 2.13 to 2.19 Å. One Hf lies on a 6-fold site of In, with 1 N at 2.08 Å and 5 O at 2.08 to 2.21 Å. Those two atoms are 2.08 Å apart.", "relaxation_energy_eV": {"HSE06": 1.09, "DD-r²SCAN": 1.18, "HISS": 1.29, "r²SCAN": 0.91}, "phonon_energy_meV": {"HSE06": 33, "DD-r²SCAN": 34, "HISS": 35, "r²SCAN": 32}, "Huang_Rhys_factor": {"HSE06": 29.0, "DD-r²SCAN": 31.0, "HISS": 34.0, "r²SCAN": 25.0}}], "electron_capture": {"reaction": "Hf_In–N_O(+1) + e⁻ → Hf_In–N_O(0)", "centre": "attractive", "energy_released_eV": {"HSE06": 1.14, "DD-r²SCAN": 1.46, "HISS": 1.49, "r²SCAN": 0.85}, "barrier_on_the_curves_eV": {"HSE06": 0.0, "DD-r²SCAN": 0.02, "HISS": 0.01, "r²SCAN": 0.0}, "Marcus's_barrier_eV": {"HSE06": 0.0, "DD-r²SCAN": 0.03, "HISS": 0.01, "r²SCAN": 0.0}, "emitted_light_eV": {"DD-r²SCAN": 0.28, "HISS": 0.2}, "absorbed_light_that_frees_the_carrier_eV": {"HSE06": 2.08, "DD-r²SCAN": 2.5, "HISS": 2.63, "r²SCAN": 1.59}, "doubts_on_the_cross_section": "The coupling along the line is very weak, as it is where symmetry forbids it, so other vibrations, or a band just past the edge, may carry the capture. An attractive centre often captures much faster through its hydrogen-like states.", "direct_multiphonon_cross_section_at_300_K_cm²": {"HSE06": 5.5e-16, "DD-r²SCAN": 3.9e-16, "HISS": 5.1e-16, "r²SCAN": 4.4e-16}, "its_range_among_the_hybrids_in_decades": 0.1, "in_HSE06": {"coupling_eV_per_u½Å": 0.0028, "coupling_taken_at": "Hf_In–N_O(0)", "Sommerfeld_factor_at_300_K": 7.3, "coefficient_at_300_K_cm³_per_s": 1.4e-08, "cross_section_cm²": {"150 K": 1.3e-15, "450 K": 3.2e-16}, "its_activation_energy_near_300_K_eV": -0.03}}, "hole_capture": {"reaction": "Hf_In–N_O(0) + h⁺ → Hf_In–N_O(+1)", "centre": "neutral", "energy_released_eV": {"HSE06": 1.46, "DD-r²SCAN": 2.06, "HISS": 2.06, "r²SCAN": 0.82}, "barrier_rests_on_an_extended_curve_in": "r²SCAN", "barrier_on_the_curves_eV": {"r²SCAN": 0.0}, "Marcus's_barrier_eV": {"HSE06": 0.05, "DD-r²SCAN": 0.2, "HISS": 0.15, "r²SCAN": 0.0}, "emitted_light_eV": {"HSE06": 0.53, "DD-r²SCAN": 1.02, "HISS": 0.92, "r²SCAN": 0.08}, "its_width_at_0_K_eV": {"DD-r²SCAN": 0.45, "HISS": 0.47}, "absorbed_light_that_frees_the_carrier_eV": {"HSE06": 2.56, "DD-r²SCAN": 3.24, "HISS": 3.35}, "direct_multiphonon_cross_section_at_300_K_cm²": {"HSE06": 1.8e-16, "DD-r²SCAN": 4.9e-19, "HISS": 4.2e-18, "r²SCAN": 2.2e-15}, "its_range_among_the_hybrids_in_decades": 2.6, "in_HSE06": {"coupling_eV_per_u½Å": 0.0065, "coupling_taken_at": "Hf_In–N_O(+1)", "Sommerfeld_factor_at_300_K": 1.0, "coefficient_at_300_K_cm³_per_s": 9.3e-10, "cross_section_cm²": {"150 K": 1.4e-16, "450 K": 2.4e-16}, "its_activation_energy_near_300_K_eV": 0.02}}, "agreement_between_methods": {"the_level_lies": {"in the gap's upper half": "HSE06, DD-r²SCAN and HISS", "in the gap's lower half": "r²SCAN"}, "the_lower_barrier_on_the_curves_is": {"the electron's": "HSE06, DD-r²SCAN and HISS", "neither, within 0.05 eV or both too high": "r²SCAN"}, "the_electron's_capture_is": {"inverted": "HSE06, DD-r²SCAN and HISS", "not inverted": "r²SCAN"}, "the_hole's_capture_is": {"inverted": "HSE06, DD-r²SCAN, HISS and r²SCAN"}, "range_of_λ_among_the_hybrids_as_percent_of_its_mean": 18}, "atoms_in_HSE06": {"orbital_that_takes_the_carrier": "By Löwdin's projections at x = 0.5 and one k-point, which can make like atoms differ, it has 60% on N1 (mostly p) and 8% on O4 (mostly p), and 1% on the half of the atoms that is furthest from the defect.", "bonds_and_near_distances_that_change_most_Å_from_+1_to_0": ["In3–N1 2.492 → 2.195", "O4–In4 2.263 → 2.163", "In5–O4 2.276 → 2.182", "N1–Hf1 2.157 → 2.078", "In3–O6 2.165 → 2.235", "In3–O7 2.174 → 2.244"], "columns": "atom | place at x = 0, in Å from the defect's middle | move to x = 1, in Å | moments at x = 0 and 1, in μB | Bader charges likewise", "nearest_atoms": ["N1 | 0.32 0.64 0.81 | 0.13 0.08 -0.09 | 0.71 0.00 | -1.24 -1.64", "Hf1 | -0.32 -0.64 -0.81 | 0.05 0.08 0.06 | 0.02 0.00 | 2.71 2.69", "O1 | -1.81 -1.51 0.29 | 0.01 0.01 0.00 | 0.01 0.00 | -1.35 -1.36", "O2 | -1.80 0.32 -1.87 | 0.00 0.01 0.03 | 0.00 0.00 | -1.35 -1.36", "O3 | 0.44 -1.88 -2.31 | 0.01 0.00 0.02 | 0.00 0.00 | -1.35 -1.35", "In1 | -0.64 2.32 1.77 | 0.04 -0.06 -0.03 | 0.01 0.00 | 1.93 1.91", "O4 | 0.90 0.81 -1.86 | 0.01 -0.01 -0.16 | 0.07 0.00 | -1.33 -1.36", "O5 | 0.88 -2.04 0.37 | 0.00 -0.01 0.01 | 0.01 0.00 | -1.35 -1.36", "In2 | 1.91 -0.58 1.77 | -0.04 0.05 0.00 | 0.02 0.00 | 1.94 1.91", "In3 | 1.98 2.01 -0.46 | -0.09 -0.06 0.05 | 0.04 0.00 | 1.95 1.91", "O6 | 0.60 3.49 0.33 | -0.03 0.11 0.03 | 0.03 0.00 | -1.30 -1.32", "O7 | 3.22 0.41 0.33 | 0.08 -0.03 0.02 | 0.02 0.00 | -1.30 -1.32", "In4 | 1.94 -0.58 -3.31 | -0.02 0.00 -0.02 | 0.00 0.00 | 1.98 1.98", "In5 | -0.64 1.62 -3.32 | 0.01 -0.01 -0.01 | 0.00 0.00 | 1.97 1.97"]}, "curves_in_HSE06": {"columns": "x | Q in u½Å | the cell's energy in eV above its own minimum, of Hf_In–N_O(+1) | of Hf_In–N_O(0). Brackets mark a point that the curve leaves out, as one charge's electrons are changing their state there or before it, and a dash one that wasn't obtained.", "points": ["-1.95 | -5.45 | 2.594 | –", "-1.42 | -3.97 | 1.396 | (3.749)", "-0.93 | -2.59 | 0.597 | (2.679)", "-0.44 | -1.24 | 0.138 | 1.679", "0.00 | 0.00 | 0.000 | 0.872", "0.25 | 0.70 | 0.044 | 0.511", "0.50 | 1.40 | 0.178 | 0.237", "0.75 | 2.10 | 0.401 | 0.062", "1.00 | 2.79 | 0.714 | 0.000", "1.38 | 3.86 | 1.358 | 0.161", "1.72 | 4.82 | (2.098) | 0.629", "2.05 | 5.73 | – | 1.435", "2.36 | 6.61 | – | 2.645"]}, "host_crystal": {"primitive_cell_Å": ["5.0785 5.0785 5.0785", "5.0785 -5.0785 -5.0785", "-5.0785 5.0785 -5.0785"], "supercell_matrix": [[-1, 1, 0], [-1, -1, -2], [-1, -2, -1]], "nearest_image_Å": 14.4, "means_over_directions_in_r²SCAN": {"optical_permittivity": 4.31, "static_permittivity": 10.5, "mean_longitudinal_optical_phonon_meV": 70}, "masses_of_one_band_and_valley_in_HSE06": {"electron": {"density_of_states": 0.22, "harmonic_mean": 0.22}, "hole": {"density_of_states": 5.0, "harmonic_mean": 4.4}}}, "notes_on_the_results": {"notes_with_values_in_HSE06_unless_they_name_another_method": ["In the search for starts this pair at +1 lay above its separated parts at every Fermi level, so there it isn't bound, and would last only while they can't move."]}, "run_times": ["HSE06 relaxation and search for lower electronic states in our DFT code, 3 runs (160 atoms): 23 to 32 s each on one H100.", "HSE06 in our DFT code: both charges' relaxations, the points of both curves, and the searches for lower electronic states (160 atoms): 219 s on one H100.", "HSE06 relaxation of the perfect supercell, and band edges in the primitive cell, in our DFT code (160 atoms): 18 s on one H200.", "HSE06 electron–phonon couplings with the band edges in our DFT code (160 atoms): 246 s on one H100.", "DD-r²SCAN in our DFT code: both charges' relaxations, the points of both curves, and the searches for lower electronic states (160 atoms): 346 s on one H100.", "DD-r²SCAN relaxation of the perfect supercell, and band edges in the primitive cell, in our DFT code (160 atoms): 17 s on one H100.", "HISS in our DFT code: both charges' relaxations, the points of both curves, and the searches for lower electronic states (160 atoms): 320 s on one H100.", "HISS relaxation of the perfect supercell, and band edges in the primitive cell, in our DFT code (160 atoms): 38 s on one H200.", "r²SCAN in our DFT code: both charges' relaxations, the points of both curves, and the searches for lower electronic states (160 atoms): 998 s on 32 vCPUs (AMD EPYC 9755).", "r²SCAN relaxation of the perfect supercell, and band edges in the primitive cell, in our DFT code (160 atoms): 28 s on 32 vCPUs (AMD EPYC)."]}